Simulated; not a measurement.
{"formula": "BiOI", "space_group": "P4/nmm", "property": "the electronic and static permittivities, Born charges and optical vibrations at Γ", "method": {"name": "the dielectric response, starting from the crystal as relaxed in PBE0", "program": "our DFT code", "run_in": "PBE0", "by_quantity": ["birefringence: PBE0, of the electrons alone, at long wavelengths; in size", "refractive index: PBE0, of the electrons alone, at long wavelengths"], "in_general": "Perturbation theory gives the electronic permittivity and, except in most magnets, the Born charges. Where it can't take the ground state's functional, another stands in. Harmonic vibrations give the ions' part. Against measurements, r²SCAN's electronic permittivity was typically 5% off (HSE06's 2%), at worst 31% high or 66% low, and the top frequency 3%. Across 120 crystals, r²SCAN's static permittivity was typically 4% off below 20, and 21% above. Our DFT code gives the electrons' response and force constants. A repeat uses VASP. Our own scripts take slopes where runs give only forces or Berry phases, impose symmetry and sum rules, find the modes, and apply Gonze and Lee's formulas.", "caveats": ["Our DFT code calculated the response to a field and the vibrations at Γ by perturbation theory in PBE0, for the relaxed crystal. The force constants come from a coarser k-mesh than usual, and are corrected by the change that r²SCAN shows between the two. The field's k-mesh was a little too coarse. So the response is corrected by two thirds of the change that r²SCAN shows from that mesh to a converged one, since HSE06's electronic permittivity changed by about that share in our tests.", "Those differ slightly, which adds to the error of any difference between the runs, and can by itself fail a check."]}, "structure": {"origin_choice": 2, "cell": {"a": 3.985, "c": 10.071}, "sites": [["Bi", "2c", 0.25, 0.25, 0.1205], ["O", "2a", 0.75, 0.25, 0], ["I", "2c", 0.25, 0.25, 0.6947]], "relaxed_in": "PBE0", "starting_structure": "a measured one from the Crystallography Open Database"}, "values": {"electronic_permittivity": 5.81, "static_permittivity": 73.3, "refractive_index": 2.41, "birefringence": 0.55, "lowest_optical_vibration_at_Γ_in_cm⁻¹": 38, "highest_vibration_at_Γ_without_the_longitudinal_shift_in_cm⁻¹": 472, "highest_vibration_at_Γ_with_the_longitudinal_shift_in_cm⁻¹": 511}, "notes_on_the_results": {"notes": ["Our DFT code calculated the response to a field and the vibrations at Γ by perturbation theory in PBE0, for the relaxed crystal. The force constants come from a coarser k-mesh than usual, and are corrected by the change that r²SCAN shows between the two. The field's k-mesh was a little too coarse. So the response is corrected by two thirds of the change that r²SCAN shows from that mesh to a converged one, since HSE06's electronic permittivity changed by about that share in our tests. Uncorrected, its mean is 5.68.", "Electronic permittivity ε∞, with the ions held: 6.65 in the plane of a and b and 4.12 along c, with a mean of 5.81. Well below the gap and above the vibrations, the mean gives a refractive index of 2.410, and the birefringence is 0.550, with the lower index for a field along c.", "Born charges in e, as means over directions: Bi +4.87 (principal values +2.68, +5.96 and +5.96), O −3.23 (principal values −3.89, −3.89 and −1.90), I −1.64 (principal values −2.07, −2.07 and −0.78).", "Static permittivity, with the ions free and the cell held: 107 in the plane of a and b and 5.59 along c, with a mean of 73.3. Of the 67.5 that the ions add to the mean, 59.9 comes from the vibration at 38 cm⁻¹ (kinetic energy 61% I and 39% Bi) and 7.10 from that at 233 cm⁻¹ (95% O). The polar vibrations' mean frequency, weighted by what each adds and taken over inverse squares, is 40 cm⁻¹.", "Optical vibrations at Γ, without the longitudinal shift, in cm⁻¹: 38* (×2), 44 (×2), 62 (×2), 81, 100*, 157, 233* (×2), 365, 400 (×2), 472*. Those marked * are infrared-active. The lowest one's kinetic energy is 61% I and 39% Bi, and the highest one's 94% O. With the field that a long polar wave brings, the highest frequency in any direction is 511 cm⁻¹."]}, "run_times": {"this_calculation": ["Our DFT code, PBE0 DFPT Γ-point phonons with their ground state (6 atoms, 72 k-points): 3.5 min on 16 vCPUs (AMD EPYC).", "Our DFT code, r²SCAN DFPT Γ-point phonons with their ground state (6 atoms, 72 k-points): 26 s on 4 vCPUs (AMD EPYC).", "Our DFT code, r²SCAN DFPT Γ-point phonons with their ground state (6 atoms, 100 k-points): 9 s on 16 vCPUs (AMD EPYC).", "Our DFT code, PBE0 single point (6 atoms, 32 k-points): 14 s on 16 vCPUs (AMD EPYC).", "Our DFT code, PBE0 DFPT permittivity and Born charges with their ground state (6 atoms, 32 k-points): 1.9 min on 16 vCPUs (Intel Xeon).", "Our DFT code, r²SCAN DFPT permittivity and Born charges with their ground state (6 atoms, 32 k-points): 27 s on 4 vCPUs (AMD EPYC).", "Our DFT code, r²SCAN DFPT permittivity and Born charges with their ground state (6 atoms, 100 k-points, further k-points of its own for the field's response): 23 s on 4 vCPUs (AMD EPYC).", "Together these used 98 vCPU-minutes."]}}